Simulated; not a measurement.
{"material": "amorphous Sn₅₃Zn₄₀Ge₇ oxide", "family": "amorphous oxide semiconductors", "design": {"base": "Sn", "second": "Zn", "second_percent": 40, "third": "Ge", "third_percent": 7, "fourth": null, "fourth_percent": 0}, "nominal_atomic_percent": {"Ge": 2.69, "O": 61.54, "Sn": 20.38, "Zn": 15.38}, "method": "One cell of this glass, which learned potentials quenched from the melt and DFT then relaxed. One cell's values scatter about the glass's. Springs kept the hot anions from pairing. So fast a quench leaves more disorder than a real glass has, and the composition may really crystallise or unmix. VASP then calculated the cells in r²SCAN+rVV10 at one k-point, without spin. A cell counts as relaxed if no force is over 0.15 eV/Å. A learned potential proposes how the ions follow a strain or a field, and directions in which it slides are pinned. That can leave one cell's modulus a fifth too high. The moduli are Voigt's averages, an upper bound. Neighbours are counted within 1.32 times the cation's usual distance to its three nearest anions, and their means are over the cations. The mean bond length averages each kind of bond's median. The formation energy is from the elements' crystals and molecules, whose runs had their own cutoff and k-meshes, with no correction. The electrons' responses are plain r²SCAN's. ε∞ is from our DFT code, by perturbation theory on a 3×3×3 mesh, with the cells as VASP had relaxed them. The ions' part of κ is VASP's, with Born charges from a finite field at one k-point. The spectrum is VASP's, of independent electrons on a 3×3×3 mesh, with the empty bands raised by HSE06's shift. Tauc's line is fitted where α is 30,000 to 200,000 per cm, and no gap is given where it ends well below the cells' lowest transitions. The index is at 633 nm, from our DFT code's ε∞, with that spectrum's dispersion.", "check_against_measurements": {"summary": "Against measurements on dense films and bulk glasses of oxides and oxynitrides, this method's mean error, and its root-mean-square error in a change, were: density 1% low and 5% (45 cases); Young's modulus 18% low and 21% (29 cases); index 1% high and 3% (34 cases); dielectric constant κ 3% low and 37% (76 cases); Tauc gap 13% low and 23% (31 cases, and 1 with no value). Over amorphous materials of all sorts, they were 1% high and 2% for 50 bond lengths, and 1% high and 13% for 53 coordination numbers. No formation energy or thermal conductivity was compared. Those cases had ε∞ from VASP's finite field at one k-point, so the index and κ with our DFT code's ε∞ haven't been compared with measurements.", "properties": {"density": {"bar": "met", "least_change_taken_as_resolved": "12%"}, "Young's modulus": {"bar": "missed, with an error in a change of 21% (23% among films), against a bar of 11% and 64% for predicting no change", "least_change_taken_as_resolved": "26%"}, "refractive index": {"bar": "missed, with an error in a change of 4.1% among films, against a bar of 3.5% and 19% for predicting no change", "least_change_taken_as_resolved": "7%"}, "dielectric constant κ": {"bar": "missed, with an error in a change of 37% (45% among films), against a bar of 15% and 90% for predicting no change", "least_change_taken_as_resolved": "57%"}, "mean bond length": {"bar": "missed, with an error in a change of 2.7% among films, against a bar of 2% and 22% for predicting no change", "least_change_taken_as_resolved": "4%"}, "mean coordination number": {"bar": "missed, with an error in a change of 13% (15% among films), against a bar of 10% and 69% for predicting no change", "least_change_taken_as_resolved": "17%"}}}, "atoms_in_the_cell": {"Ge": 3, "O": 61, "Sn": 20, "Zn": 15}, "density_g_per_cm3": 6.389, "youngs_modulus_gpa": 121.783, "mean_coordination": 5.342, "mean_bond_length_angstrom": 2.03, "formation_energy_ev_per_atom": -1.695, "static_dielectric_constant": 15.091, "refractive_index": 2.153, "bulk_modulus_gpa": 120.326, "shear_modulus_gpa": 45.738, "electronic_dielectric_constant": 4.364, "hse06_gap_between_levels_at_gamma_ev": 1.887, "failures": [], "structure_from_the_learned_potential": {"cubic_cell_side_angstrom": 10.632, "positions_angstrom": {"Ge": [[9.894, 0.22, 7.15], [1.399, 8.456, 1.521], [4.175, 9.411, 10.411]], "O": [[1.519, 1.28, 3.961], [3.572, 6.082, 5.532], [6.231, 0.568, 6.521], [5.965, 3.767, 3.158], [4.188, 8.471, 3.656], [0.49, 3.461, 9.378], [9.488, 2.942, 3.475], [3.45, 8.768, 6.286], [9.41, 8.788, 3.948], [9.346, 9.194, 7.391], [5.744, 10.294, 9.676], [3.892, 2.374, 9.004], [2.968, 8.537, 0.835], [7.278, 1.625, 4.135], [5.439, 8.776, 0.997], [6.24, 2.499, 0.971], [7.24, 0.126, 1.877], [4.332, 7.909, 9.283], [1.599, 9.517, 2.911], [0.155, 8.911, 0.381], [5.859, 6.145, 1.215], [6.375, 2.429, 8.298], [9.311, 0.371, 5.326], [3.212, 3.377, 1.281], [1.353, 8.195, 8.184], [3.947, 0.334, 0.979], [8.127, 4.427, 1.391], [3.25, 10.398, 9.166], [8.862, 1.622, 7.531], [0.376, 0.407, 8.651], [2.992, 4.648, 7.699], [2.044, 5.88, 0.083], [7.322, 7.747, 9.598], [3.48, 3.453, 4.966], [3.618, 0.625, 6.68], [5.739, 5.869, 7.922], [5.029, 4.664, 10.028], [9.128, 2.122, 0.487], [9.911, 6.125, 0.517], [0.907, 0.119, 6.31], [3.89, 5.435, 2.766], [0.934, 8.334, 5.259], [0.474, 5.924, 5.764], [5.969, 8.525, 6.742], [8.511, 6.93, 6.604], [4.518, 0.499, 3.936], [8.528, 10.356, 9.915], [1.217, 1.133, 0.826], [8.393, 4.051, 9.133], [5.754, 3.726, 6.168], [7.674, 7.978, 1.93], [9.085, 5.951, 3.828], [6.19, 6.389, 4.209], [10.29, 6.128, 8.411], [1.28, 6.968, 2.498], [0.516, 3.791, 1.48], [9.914, 0.39, 2.656], [0.557, 3.335, 6.156], [1.251, 4.492, 3.832], [6.704, 9.089, 4.202], [8.506, 3.951, 6.147]], "Sn": [[2.22, 9.873, 7.544], [10.281, 0.336, 10.527], [9.979, 4.386, 4.797], [4.905, 3.978, 8.096], [7.306, 2.286, 6.225], [0.453, 2.079, 2.485], [5.136, 9.771, 5.391], [8.16, 10.386, 3.651], [4.943, 4.819, 4.562], [7.703, 2.825, 2.468], [5.034, 4.23, 1.385], [0.358, 10.181, 4.376], [9.725, 4.192, 0.042], [5.745, 7.617, 2.673], [2.02, 5.068, 1.956], [4.976, 0.846, 8.234], [10.521, 7.494, 6.975], [5.691, 6.593, 9.863], [2.105, 4.613, 5.833], [7.313, 9.286, 0.358]], "Zn": [[2.928, 1.834, 0.049], [5.479, 0.907, 1.97], [7.507, 2.395, 9.907], [10.587, 7.179, 3.906], [3.194, 1.596, 4.952], [8.577, 6.277, 1.873], [2.747, 7.695, 4.737], [0.468, 7.052, 9.927], [3.417, 10.073, 2.662], [1.944, 4.667, 9.282], [8.452, 5.383, 7.77], [10.149, 3.128, 7.788], [7.816, 7.3, 4.858], [7.572, 8.409, 7.731], [4.511, 7.307, 7.206]]}}, "structure_relaxed_by_dft": {"cubic_cell_side_angstrom": 10.574, "positions_angstrom": {"Ge": [[9.708, 0.193, 7.113], [1.201, 8.456, 1.451], [4.046, 9.293, 10.324]], "O": [[1.499, 1.267, 3.919], [3.607, 6.158, 5.571], [6.035, 0.58, 6.46], [6.028, 3.789, 3.141], [4.149, 8.444, 3.595], [0.524, 3.274, 9.367], [9.465, 2.931, 3.53], [3.364, 8.972, 6.215], [9.332, 8.686, 3.894], [9.237, 9.106, 7.468], [5.623, 10.209, 9.583], [3.809, 2.465, 9.152], [2.619, 8.429, 0.472], [7.205, 1.595, 4.005], [5.307, 8.5, 0.834], [6.263, 2.486, 0.953], [7.083, 0.089, 1.818], [4.285, 7.771, 9.124], [1.541, 9.428, 2.889], [10.395, 9.022, 0.533], [6.022, 6.043, 1.204], [6.275, 2.377, 8.272], [9.059, 0.276, 5.328], [3.311, 3.268, 1.49], [1.372, 8.114, 8.123], [3.959, 0.194, 1.046], [8.209, 4.493, 1.361], [3.177, 10.355, 9.129], [8.738, 1.621, 7.487], [0.33, 0.343, 8.607], [3.121, 4.638, 7.674], [2.227, 5.551, 0.014], [7.323, 7.814, 9.507], [3.507, 3.507, 4.909], [3.323, 0.928, 6.811], [6.154, 5.729, 8.007], [4.893, 4.729, 9.982], [9.211, 2.138, 0.774], [10.037, 6.17, 0.435], [0.754, 0.185, 6.253], [3.973, 5.526, 2.731], [0.899, 8.341, 5.266], [0.537, 5.943, 5.742], [5.85, 8.369, 6.629], [8.471, 6.864, 6.51], [4.445, 0.561, 3.951], [8.311, 0.127, 9.861], [1.247, 1.076, 0.866], [8.43, 3.855, 9.097], [5.785, 3.724, 6.124], [7.618, 8.023, 1.844], [9.106, 5.909, 3.749], [6.212, 6.389, 4.19], [10.206, 5.941, 8.328], [1.262, 6.933, 2.392], [0.587, 3.804, 1.496], [9.83, 0.385, 2.701], [0.612, 3.349, 6.161], [1.317, 4.547, 3.846], [6.637, 9.032, 4.123], [8.472, 3.902, 6.102]], "Sn": [[2.061, 9.946, 7.535], [10.203, 0.388, 10.489], [9.973, 4.395, 4.8], [5.025, 4.003, 8.083], [7.266, 2.213, 6.084], [0.413, 2.079, 2.445], [5.117, 9.688, 5.301], [8.078, 10.278, 3.537], [4.986, 4.834, 4.538], [7.763, 2.864, 2.389], [5.088, 4.203, 1.36], [0.291, 10.132, 4.354], [9.767, 4.223, 0.018], [5.708, 7.539, 2.622], [2.093, 5.047, 1.977], [4.804, 0.908, 8.214], [10.411, 7.41, 6.994], [5.734, 6.603, 9.842], [2.154, 4.638, 5.855], [7.185, 9.348, 0.259]], "Zn": [[2.979, 1.742, 0.239], [5.402, 1.026, 2.135], [7.587, 2.123, 9.784], [0.05, 7.115, 3.897], [3.098, 1.656, 4.995], [8.645, 6.381, 1.758], [2.709, 7.736, 4.731], [0.875, 6.689, 9.691], [3.297, 10.092, 2.734], [2.27, 4.044, 9.351], [8.202, 5.294, 7.721], [10.056, 3.192, 7.755], [7.887, 7.27, 4.732], [7.457, 8.29, 7.582], [4.29, 7.347, 7.179]]}}, "run_times": ["r²SCAN response to a field in our DFT code, 4 runs (99 to 101 atoms): 27 to 31 s each on one H100."]}